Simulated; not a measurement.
{"material": "amorphous Ti₄₉Nb₂₉Si₁₃Zr₉", "family": "amorphous metals", "design": {"base": "Ti", "second": "Si", "second_percent": 13, "third": "Zr", "third_percent": 9, "fourth": "Nb", "fourth_percent": 29}, "nominal_atomic_percent": {"Nb": 29.0, "Si": 13.0, "Ti": 49.0, "Zr": 9.0}, "method": "One cell of this glass, which learned potentials quenched from the melt and DFT then relaxed. One cell's values scatter about the glass's. So fast a quench leaves more disorder than a real glass has, and the composition may really crystallise or unmix. VASP then calculated the cells in r²SCAN at one k-point, without spin. A cell counts as relaxed if no force is over 0.15 eV/Å. For the moduli, our DFT code relaxed the atoms of this cell further, to a tolerance of 0.01 eV/Å, in r²SCAN at one k-point, at VASP's volume and with spin treated as in VASP. Atoms moved by up to 0.42 Å, so the moduli are of a slightly different structure from the other values'. Our DFT code then relaxed the atoms again under each of six strains, at ±1%. A cell gives no moduli if an atom then moves by over 0.15 Å. One k-point is coarse for a metal, so a finer mesh could move the moduli either way. The moduli are Voigt's averages, an upper bound. Neighbours are counted within the mean of their solid-angle shells, and their means are over the atoms. The mean bond length averages each kind of bond's median. The formation energy is from the elements' crystals and molecules, whose runs had their own cutoff and k-meshes, with no correction.", "check_against_measurements": {"summary": "Against measurements on amorphous metals, this method's mean error, and its root-mean-square error in a change, were: density 3% high and 9% (31 cases); Young's modulus 9% low and 17% (58 cases, and 2 with no value). Over amorphous materials of all sorts, they were 1% high and 2% for 50 bond lengths, and 1% high and 13% for 53 coordination numbers. No formation energy or thermal conductivity was compared. Magnetisations were compared almost only for alloys rich in Fe, Co and Ni. The spins start parallel, so a dilute alloy can keep a moment here and really be no ferromagnet, as Co₄₅Y₅₅ did, with 0.12 T. Moduli for which DFT relaxed the atoms under strain, as here, weren't compared with measurements. In those that were, a learned potential proposed how the atoms shift, which relaxes them less fully, and so gives stiffer values. So this record's method is probably further below measured moduli, on average, than that comparison shows.", "properties": {"density": {"bar": "missed, with an error in a change of 9%, against a bar of 5.5% and 80% for predicting no change", "least_change_taken_as_resolved": "10%"}, "Young's modulus": {"bar": "unchecked", "least_change_taken_as_resolved": "22%"}}}, "atoms_in_the_cell": {"Nb": 30, "Si": 13, "Ti": 50, "Zr": 9}, "density_g_per_cm3": 5.896, "youngs_modulus_gpa": 84.478, "mean_coordination": 12.275, "mean_bond_length_angstrom": 2.935, "formation_energy_ev_per_atom": -0.106, "bulk_modulus_gpa": 128.812, "shear_modulus_gpa": 30.373, "failures": [], "structure_from_the_learned_potential": {"cubic_cell_side_angstrom": 12.163, "positions_angstrom": {"Nb": [[9.307, 11.815, 4.665], [5.053, 1.614, 8.016], [10.305, 1.266, 2.657], [3.716, 10.857, 3.747], [2.357, 6.273, 6.727], [4.657, 5.722, 4.88], [5.723, 9.066, 5.92], [0.803, 11.691, 2.995], [8.341, 8.96, 4.253], [11.581, 10.456, 10.198], [4.347, 4.296, 7.932], [3.065, 3.556, 10.386], [10.763, 1.016, 9.762], [4.74, 10.583, 11.134], [4.035, 11.389, 6.348], [0.619, 8.3, 7.903], [0.352, 3.203, 10.36], [9.397, 4.53, 6.37], [1.611, 5.775, 3.716], [7.569, 1.357, 9.527], [4.845, 3.494, 0.586], [7.194, 4.418, 8.551], [11.816, 2.372, 7.528], [8.489, 6.195, 10.901], [5.443, 1.12, 2.461], [10.833, 3.187, 0.611], [10.641, 7.931, 0.525], [4.954, 6.884, 7.47], [6.109, 3.999, 3.008], [6.476, 11.115, 4.109]], "Si": [[0.17, 7.821, 10.53], [1.636, 10.404, 5.457], [9.167, 6.058, 8.393], [3.33, 11.623, 8.831], [3.709, 5.646, 12.018], [5.629, 3.111, 10.189], [0.496, 7.554, 5.349], [2.884, 1.106, 3.017], [1.596, 4.206, 8.139], [10.386, 2.242, 5.229], [10.71, 9.791, 7.836], [11.696, 5.332, 1.936], [4.754, 8.214, 9.747]], "Ti": [[7.248, 11.253, 11.338], [2.703, 3.636, 5.787], [8.817, 10.849, 9.297], [11.778, 0.393, 0.386], [7.683, 6.023, 3.751], [9.104, 5.619, 1.389], [0.877, 11.32, 7.821], [1.685, 4.349, 0.849], [7.09, 8.556, 11.135], [0.397, 9.929, 0.673], [11.193, 9.73, 5.321], [7.693, 3.827, 11.519], [10.49, 10.206, 2.573], [0.889, 8.914, 3.192], [11.974, 0.24, 5.378], [4.096, 1.074, 10.692], [10.143, 0.031, 7.233], [5.624, 5.801, 10.365], [9.613, 10.425, 12.082], [10.281, 7.439, 6.646], [6.499, 3.977, 5.914], [9.081, 1.18, 11.866], [2.057, 2.071, 0.649], [8.151, 8.443, 1.597], [8.098, 2.763, 1.71], [4.576, 8.031, 0.151], [8.404, 9.647, 6.749], [11.708, 5.79, 8.688], [8.103, 11.98, 1.977], [8.585, 2.273, 7.25], [9.829, 4.081, 3.479], [5.859, 10.344, 1.497], [3.181, 8.203, 4.9], [6.356, 1.239, 0.028], [3.236, 9.044, 1.965], [5.652, 8.137, 3.27], [2.172, 0.884, 5.427], [7.513, 6.742, 6.227], [3.882, 6.209, 2.329], [11.304, 5.558, 11.427], [9.916, 8.172, 9.698], [3.184, 9.131, 7.724], [6.409, 6.082, 0.932], [9.815, 3.677, 9.528], [2.371, 1.731, 8.097], [3.396, 3.561, 3.115], [7.828, 1.97, 4.292], [7.275, 7.744, 8.67], [4.833, 1.7, 5.019], [1.398, 0.452, 10.423]], "Zr": [[2.948, 11.638, 0.836], [12.045, 4.821, 5.793], [2.471, 6.439, 9.74], [2.233, 9.596, 10.458], [10.554, 7.157, 3.621], [7.046, 0.083, 6.62], [0.548, 2.718, 3.359], [1.445, 7.124, 0.745], [5.903, 10.488, 8.628]]}}, "structure_relaxed_by_dft": {"cubic_cell_side_angstrom": 12.149, "positions_angstrom": {"Nb": [[9.341, 11.849, 4.62], [5.074, 1.589, 8.044], [10.231, 1.368, 2.611], [3.708, 10.861, 3.762], [2.416, 6.263, 6.712], [4.667, 5.756, 4.958], [5.78, 8.995, 5.859], [0.759, 11.681, 3.038], [8.303, 9.103, 4.155], [11.5, 10.452, 10.148], [4.338, 4.312, 8.023], [3.092, 3.624, 10.446], [10.632, 1.123, 9.798], [4.718, 10.639, 11.101], [4.002, 11.354, 6.344], [0.625, 8.269, 7.888], [0.369, 3.197, 10.375], [9.469, 4.542, 6.333], [1.601, 5.785, 3.7], [7.536, 1.274, 9.501], [4.885, 3.523, 0.641], [7.208, 4.393, 8.488], [11.798, 2.36, 7.579], [8.507, 6.142, 10.83], [5.398, 1.127, 2.371], [10.757, 3.151, 0.573], [10.68, 7.857, 0.516], [4.979, 6.909, 7.494], [6.106, 4.059, 3.37], [6.407, 11.293, 4.143]], "Si": [[0.192, 7.791, 10.483], [1.614, 10.419, 5.469], [9.155, 6.087, 8.315], [3.292, 11.629, 8.829], [3.772, 5.709, 12.025], [5.666, 3.118, 10.21], [0.503, 7.51, 5.34], [2.868, 1.07, 3.006], [1.623, 4.211, 8.153], [10.418, 2.306, 5.147], [10.681, 9.725, 7.786], [11.666, 5.266, 1.954], [4.755, 8.223, 9.767]], "Ti": [[7.242, 11.092, 11.463], [2.838, 3.636, 5.821], [8.801, 10.789, 9.322], [11.814, 0.388, 0.472], [7.701, 6.342, 3.553], [9.135, 5.627, 1.32], [0.842, 11.304, 7.841], [1.75, 4.376, 0.937], [7.098, 8.422, 11.141], [0.33, 9.877, 0.622], [11.189, 9.704, 5.263], [7.907, 3.655, 11.335], [10.512, 10.299, 2.525], [0.886, 8.933, 3.182], [11.91, 0.25, 5.433], [4.015, 1.13, 10.667], [10.084, 12.104, 7.257], [5.685, 5.791, 10.35], [9.63, 10.313, 12.082], [10.237, 7.418, 6.524], [6.475, 3.742, 6.093], [9.012, 1.038, 11.922], [2.254, 2.032, 0.636], [8.091, 8.373, 1.589], [7.832, 2.995, 1.655], [4.615, 8.098, 0.168], [8.362, 9.622, 6.713], [11.724, 5.795, 8.594], [8.081, 11.958, 2.033], [8.721, 2.26, 7.232], [9.658, 4.167, 3.493], [5.851, 10.308, 1.622], [3.146, 8.241, 4.98], [6.331, 1.236, 12.093], [3.231, 8.903, 2.068], [5.578, 8.112, 3.232], [2.084, 0.971, 5.415], [7.459, 6.59, 6.169], [3.869, 6.12, 2.379], [11.328, 5.517, 11.366], [9.918, 8.135, 9.696], [3.144, 9.146, 7.777], [6.385, 6.041, 0.933], [9.883, 3.758, 9.373], [2.394, 1.756, 8.063], [3.374, 3.513, 3.094], [7.795, 1.93, 4.264], [7.26, 7.776, 8.614], [4.802, 1.633, 5.047], [1.283, 0.493, 10.338]], "Zr": [[2.871, 11.455, 0.883], [0.025, 4.691, 5.729], [2.509, 6.458, 9.728], [2.187, 9.649, 10.452], [10.564, 7.205, 3.559], [7.047, 0.129, 6.622], [0.512, 2.652, 3.234], [1.432, 7.089, 0.696], [5.888, 10.517, 8.606]]}}, "run_times": ["tight r²SCAN relaxation in our DFT code, 6 runs (98 to 102 atoms): 28 to 71 s each on 16 vCPUs (AMD EPYC, Intel Xeon).", "r²SCAN relaxations in our DFT code at a strain of each sign, 33 runs (98 to 102 atoms): 58 to 223 s each on 16 vCPUs (AMD EPYC, Intel Xeon)."]}